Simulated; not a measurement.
{"formula": "BaAu2SiSeS3", "space_group": "P1", "property": "piezoelectric response", "method": {"name": "r²SCAN+rVV10, from the Berry phases and stresses of strained cells, the Born charges and the vibrations at Γ, at 0 K, with the response to a field in r²SCAN", "program": "dft", "known_error": "In our tests of r²SCAN on three crystals like wurtzite, d₃₃ was 2 to 20% from the measured one, and a soft crystal's coefficients, or those whose electrons' and atoms' parts largely cancel, can be much further off."}, "notes": ["The coefficients are the independent ones of one domain, in Voigt's notation, with x along a and y in the plane of a and b. e is for a held strain, and d for a free crystal. Both change sign in the inverted crystal.", "The values leave out spin–orbit coupling."], "caution": "The crystal's structure or ground state is in some doubt; see the notes after the results.", "values": {"largest_longitudinal_e_C_per_m2": 0.17, "largest_longitudinal_d_pC_per_N": 7.3, "largest_shear_d_pC_per_N": null, "size_of_hydrostatic_d_pC_per_N": 2.0, "largest_longitudinal_g_mV_m_per_N": 66.7, "largest_thickness_coupling_k2_percent": 0.5, "largest_shear_thickness_coupling_k2_percent": 1.7, "largest_clamped_film_e31f_C_per_m2": 0.29, "largest_harvesting_figure_GPa": 0.71, "e_C_per_m2": {"e11": -0.07, "e12": -0.18, "e13": 0.1, "e14": -0.07, "e15": 0.01, "e16": 0.04, "e21": -0.04, "e22": 0.06, "e23": 0.03, "e24": 0.02, "e25": -0.07, "e26": 0.08, "e31": -0.04, "e32": 0.02, "e33": 0.01, "e34": 0.01, "e35": -0.17, "e36": -0.03}, "d_pC_per_N": null}, "structure": {"cell": {"a": 6.352, "b": 6.367, "c": 6.447, "alpha": 77.94, "beta": 60.27, "gamma": 61.08}, "sites": [["Ba", "1a", 0, 0, 0], ["Au", "1a", 0.4895, 0.3261, 0.6818], ["Au", "1a", 0.5009, 0.692, 0.3294], ["Si", "1a", 0.9874, 0.5014, 0.5129], ["Se", "1a", 0.3658, 0.4876, 0.1703], ["S", "1a", 0.0194, 0.5103, 0.827], ["S", "1a", 0.6451, 0.8274, 0.5206], ["S", "1a", 0.9611, 0.1812, 0.5011]], "relaxed_in": "r²SCAN+rVV10", "starting_structure": "a calculated one from the Open Quantum Materials Database"}, "ground_state": {"method": "r²SCAN+rVV10", "program": "dft", "energy_above_hull_meV_per_atom": 68, "magnetic_order": "none"}, "notes_on_the_results": {"notes": ["Elastic constants, with the atoms free and no field: C₁₁ = 91.3, C₁₂ = 29.3, C₁₃ = 29.8, C₂₂ = 43.1, C₂₃ = 31.3, C₃₃ = 41.3, C₄₄ = 9.4, C₅₅ = 16.3 and C₆₆ = 16.2 GPa, among others.", "The longitudinal e is largest in size along (x, y, z) = (−0.57, 0.50, 0.65), at +0.17 C/m². Of that, +0.03 comes from the electrons with the atoms held, and +0.14 from the atoms' shifts, to which the vibration at 38 cm⁻¹ (57% Ba and 27% Au, by kinetic energy) gives +0.08.", "A plate's most nearly longitudinal thickness vibration has a coupling k² of up to 0.5%, with the plate's normal along (x, y, z) = (−0.38, 0.43, 0.82). Along it, the static permittivity with the cell held is 12.8, and the stiffness against stretching is 49 GPa. A shear thickness vibration's k² is up to 1.7%, with the normal along (x, y, z) = (0.04, 0.09, 0.99). Its motion is along (x, y, z) = (1.00, 0.00, −0.05), with an e of 0.18 C/m² in size and a stiffness at zero field of 16.8 GPa. The static permittivity along that normal is 12.2.", "In a film that its substrate holds in the plane, the transverse coefficient e₃₁,f, which is the charge on its faces for a stretch in the plane, is up to 0.29 C/m² in size, with the film's normal along (x, y, z) = (−0.42, 0.58, 0.70). With that normal, e₃₁,f is −0.29 C/m² for a stretch along (x, y, z) = (0.77, −0.18, 0.61), against +0.03 for one across that. Of the −0.29, −0.05 comes from the electrons with the atoms held, and −0.24 from the atoms' shifts, to which the vibration at 38 cm⁻¹ (57% Ba and 27% Au, by kinetic energy) gives −0.21. The harvesting figure e₃₁,f²/ε is up to 0.71 GPa, with the normal along (x, y, z) = (−0.43, 0.58, 0.69), where the film's relative permittivity is 12.9.", "The strain coefficients d are too unsure to count one by one, since together they would change by more than a quarter with C₁₁, C₂₂, … C₆₆ each 1 GPa stiffer and the vibrations stiffer by their likely error. Most of that change comes from the vibrations, the lowest of which is at 34 cm⁻¹. So stiffened, the largest shear coefficient would be 15.0 pC/N. The largest longitudinal d is less sensitive, and is 7.3 pC/N in size, with the field along (x, y, z) = (−0.45, 0.79, 0.42). A plate's largest voltage coefficient g is less sensitive, and is 66.7 mV m/N in size, with the field along (x, y, z) = (−0.45, 0.82, 0.36). The hydrostatic coefficient, which is the polarisation that an equal pressure on all sides gives, is less sensitive, and is 2.0 pC/N in size.", "Those oversensitive figures came out as follows: the largest shear coefficient 27.3 pC/N.", "The remaining notes are on the crystal's structure and ground state.", "At its size, the gap in r²SCAN+rVV10 is typically 20 to 40% too narrow, by our tests, and can be under half the real one."]}, "run_times": {"this_property": ["r²SCAN+rVV10 finite-difference Γ-point phonons with their ground state (8 atoms, 120 k-points): 3.4 min on 16 vCPUs (Intel Xeon).", "r²SCAN DFPT permittivity and Born charges with their ground state (8 atoms, 120 k-points, further k-points of its own for the field's response): 79 s on 16 vCPUs (Intel Xeon).", "r²SCAN+rVV10 single point with Berry-phase polarisation, 13 runs (8 atoms, 180 k-points): 8 to 29 s each on 16 vCPUs, summing to 3.9 min.", "Together these used 2.3 vCPU-hours."]}}